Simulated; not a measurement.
{"formula": "Cu2Au2Bi", "space_group": "P4/mbm", "property": "orbital make-up of the electronic states", "method": {"name": "r²SCAN, with Löwdin's projections of the states", "program": "our DFT code", "known_error": "In our tests on 61 crystals, our DFT code and VASP agreed within 0.05 eV on a centre and 1 point on a share nine times in ten, but another choice of orbitals often changes a share by 10 to 60% of itself, and typically moves a centre by 0.1 eV, or by 0.3 for an early metal's d and 0.7 for a metal's p."}, "notes": ["Our DFT code projects the states on free atoms' orbitals, made orthogonal by Löwdin's method, and our own script averages over energy, so counts and shares are approximate.", "A shell's centre is the mean energy of the middle 80% of its filled states, over all its element's atoms, and its marks are the means around their 10% and 90% points. Its count includes its share of the bonds, so a formally empty shell has one too.", "Energies are from the Fermi level, and states are counted down to −12 eV, or −17 for Bi 6s and Bi 6p. A shell may have gaps between its marks, so its centre is a mean and needn't be a level. Weight in a distant band can pull a mark far out, and the centre too.", "Densities of states are of both spins, and are converged to about 5%, except beside narrow peaks and in dips. Those at the Fermi level are averaged over about 0.1 eV, so beside a steep edge they take in its tail.", "These states are calculated without spin–orbit coupling, which would split Au 5d and Bi 6p."], "caution": "Some of these results are doubtful; see the notes after them.", "structure": {"cell": {"a": 7.453, "c": 3.136}, "sites": [["Cu", "4g", 0.1247, 0.6247, 0], ["Au", "4h", 0.336, 0.836, 0.5], ["Bi", "2a", 0, 0, 0]], "relaxed_in": "r²SCAN", "starting_structure": "a calculated one from the Alexandria database"}, "values": {"filled_shells": {"Cu 3d": {"electrons_per_atom": 9.8, "centre_eV": -2.63, "lower_mark_eV": -4.4, "upper_mark_eV": -1.9}, "Au 5d": {"electrons_per_atom": 9.7, "centre_eV": -4.7, "lower_mark_eV": -5.9, "upper_mark_eV": -2.6}, "Bi 6s": {"electrons_per_atom": 1.9, "centre_eV": -10.97, "lower_mark_eV": -13.0, "upper_mark_eV": -3.4}, "Bi 6p": {"electrons_per_atom": 3.3, "centre_eV": -3.95, "lower_mark_eV": -7.5, "upper_mark_eV": -0.7}}, "states_at_the_fermi_level_per_eV_per_atom": 0.27, "mean_states_per_eV_per_atom_in_ranges_from_the_fermi_level": {"−1.5 to 0 eV": 0.35, "−0.3 to 0 eV": 0.3, "0 to 0.3 eV": 0.29, "0 to 1.5 eV": 0.28}, "shares_at_the_fermi_level_percent": {"Bi 6p": 31, "Cu 3d": 11, "Au 5d": 10, "Bi 6s": 3, "the rest": 45}, "states_at_the_fermi_level_per_eV_per_atom_of_its_element": {"Cu 3d": 0.077, "Au 5d": 0.065, "Bi 6s": 0.038, "Bi 6p": 0.42}}, "ground_state": {"method": "r²SCAN", "program": "our DFT code", "energy_above_hull_meV_per_atom": 126, "magnetic_order": "none"}, "notes_on_the_results": {"notes": ["Within 1.5 eV of the Fermi level the density of states, per eV and atom and averaged over about 0.1 eV, is highest (0.44) at −1.10 eV. Within 1.5 eV of the Fermi level it is lowest (0.20) at +0.70 eV.", "The rest of the states lies in shells that aren't named, such as most elements' outer s, or in no orbital, as between the atoms. At the Fermi level it is so large that the named shells are a poor description. Most metals' empty p shells aren't projected on, so their neighbours' counts and shares take in part of that weight."]}, "run_times": {"this_property": ["Our DFT code, r²SCAN single point with density of states (10 atoms, 275 k-points, 1,701-point k-mesh for the density of states): 32 s on 16 vCPUs (Intel Xeon)."]}}